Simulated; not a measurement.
{"formula": "TaRuAs", "space_group": "F-43m", "property": "point defect", "of": {"defect": "P on As's site"}, "method": {"name": "r²SCAN supercell at one k-point, searched from several starting structures in PBEsol, corrected for its size, and set against HSE06's band edges", "program": "VASP 6.6.1, with our DFT code for the band edges and the permittivity, and pydefect 0.10.1 for the correction"}, "notes": ["An electron that might trap itself beside it wasn't sought. Only the nearest neighbours are listed, so longer bonds may be left out."], "values": {"host_band_gap_eV": 1.33, "stable_charges": [0], "transition_levels": [], "formation_energy_with_fermi_level_at_valence_band_top_eV": {"0": 0.78}, "formation_energy_with_fermi_level_in_mid_gap_eV": 0.78, "growth_for_these_energies": {"favours_the_defect": "most", "chemical_potentials_from_elements_at_0_K_eV": {"P": -1.5, "As": -0.53}, "in_equilibrium_with": ["solid TaRuP from the Materials Project"]}}, "structure": {"cell": {"a": 5.934}, "sites": [["Ta", "4a", 0, 0, 0], ["Ru", "4c", 0.25, 0.25, 0.25], ["As", "4b", 0.5, 0.5, 0.5]], "relaxed_in": "r²SCAN", "starting_structure": "a calculated one from the Alexandria database"}, "ground_state": {"method": "r²SCAN", "program": "our DFT code", "energy_above_hull_meV_per_atom": 0, "magnetic_order": "none"}, "notes_on_the_results": {"notes": ["Charges from +2 to −2 were calculated, in a supercell of 48 atoms whose images lie 10.3 Å apart. There, at one mean-value k-point, away from Γ, VASP relaxed 15 defect structures with PBEsol, and then, with r²SCAN, the best at each charge that the defect held. A relaxation stops, often at its first step in the second functional, once it is predicted to gain under 4 meV more in the first or 8 meV in the second, and that gain is counted. One that runs out of steps may have up to 50 meV left. The size correction (after Kumagai and Oba) uses a static permittivity of 29.", "Aligned by the mean electrostatic potential, HSE06's valence-band top lies 0.28 eV below r²SCAN's, and its conduction-band bottom 0.18 eV above r²SCAN's, whose gap is 0.87 eV with the supercell's settings. These values leave out spin–orbit coupling, which narrows the ground state's gap by 0.02 eV. Unless it is said below, a deep level stays put while those edges move, so its depth changes by that edge's shift.", "The defect is neutral at every Fermi level, with no level in the gap.", "At a charge of 0, it has 4 Ru at 2.53 Å and 6 Ta at 2.95 Å, where As had 4 Ru at 2.57 Å and 6 Ta at 2.97 Å.", "The remaining notes are on the crystal's structure and ground state.", "At its size, the gap in r²SCAN is typically 20 to 40% too narrow, by our tests, and can be under half the real one."], "on_the_method": {"known_error": "This sort of defect wasn't checked systematically, but donors' levels deeper than 0.1 eV were 0.4 eV from measured ones on average, and anion vacancies' 0.6 eV; formation energies were 0.5 eV off for Schottky and Frenkel pairs, nearly all in halides, and a like calculation of neutral oxygen vacancies was 0.8 eV off."}}, "run_times": {"this_property": ["Our DFT code, r²SCAN single point (3 atoms, 6×6×6 k-mesh): 5 s on 4 vCPUs (Intel Xeon).", "Our DFT code, HSE06 single point with band energies (3 atoms, 7×7×7 k-mesh, bands at 4 k-points): 38 s on 16 vCPUs (AMD EPYC).", "Our DFT code, r²SCAN single point with band energies (3 atoms, 7×7×7 k-mesh, bands at 4 k-points): 4 s on 4 vCPUs (AMD EPYC).", "Our DFT code, r²SCAN DFPT Γ-point phonons, permittivity and Born charges with their ground state (3 atoms, 432 k-points, further k-points of its own for the field's response): 23 s on 4 vCPUs (AMD EPYC).", "pydefect, finite-size charge corrections, 12 runs: 2 to 3 s each on 4 vCPUs, summing to 33 s.", "Its runs, timed or not, include those on the perfect crystal, and any on an element, but not those behind its hull of competing phases."]}}